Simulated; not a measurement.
{"formula": "Cr3Fe", "space_group": "Cmmm", "property": "altermagnetism and spin splitting", "method": {"name": "r²SCAN", "program": "dft", "known_error": "Its classing of a given order agreed with a second analysis for all 137 antiferromagnets in our tests, so it is as sure as the calculated order and structure."}, "notes": ["The remaining notes are on the crystal's structure and ground state.", "r²SCAN puts the magnetic metals Cr, Fe and Co too low in energy beside many of their compounds, so one that has been made can seem unstable, most of all where that element is among its competing phases.", "r²SCAN can give a metal moments that are too large, or that the real one lacks, and can choose the wrong order.", "r²SCAN's large moments on Cr made several metals' volumes over 5% too large in our tests."], "structure": {"cell": {"a": 2.929, "b": 4.229, "c": 8.348}, "sites": [["Cr", "2a", 0, 0, 0], ["Cr", "4l", 0, 0.5, 0.2523], ["Fe", "2d", 0, 0, 0.5]], "relaxed_in": "r²SCAN", "starting_structure": "a calculated one from the Alexandria database"}, "values": {"is_altermagnet": false, "largest_spin_moment_within_a_sphere_μB": 2.86}, "ground_state": {"method": "r²SCAN", "program": "dft", "energy_above_hull_meV_per_atom": 175, "magnetic_order": "antiferromagnetic"}, "notes_on_the_results": {"notes": ["In the calculated order, spins are opposed in all of the Cr2–Fe pairs at 2.53 Å and in all of the Cr1–Cr2 pairs at 2.57 Å. An element's sites are numbered as they come in the structure. The real crystal's pattern can be another.", "It isn't an altermagnet, since a translation takes one spin's atoms to the other's, which makes the two spins' bands the same at every k-point. None of the orders that were searched is one."]}}